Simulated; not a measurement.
{"formula": "FeTiO3", "space_group": "R-3", "property": "the elastic constants, and the bulk, shear and Young's moduli, in a hybrid", "method": {"name": "small strains in a hybrid, starting from the crystal as relaxed in r²SCANh", "program": "dft", "run_in": "r²SCANh", "as_run": ["The DFT code strained the relaxed crystal in r²SCANh. Its stresses aren't corrected for its coarse k-mesh, since r²SCAN may not hold this insulator's state."], "in_general": "The crystal is strained slightly along each independent direction, in the hybrid that relaxed it and its own magnetic order. Each cell's atoms are relaxed on a coarse k-mesh, and r²SCAN's change of stress on a fine one corrects for that, except in a magnetic or correlated insulator, or where a strain nearly closes r²SCAN's gap. The moduli are Hill's means at 0 K. The DFT code relaxes the crystal and each strained cell's atoms, and gives the stresses. Our own scripts combine them and fit the constants."}, "notes": ["The DFT code strained the relaxed crystal in r²SCANh. Its stresses aren't corrected for its coarse k-mesh, since r²SCAN may not hold this insulator's state."], "structure": {"cell": {"a": 5.065, "c": 14.055}, "sites": [["Fe", "6c", 0, 0, 0.1461], ["Ti", "6c", 0, 0, 0.354], ["O", "18f", 0.0163, 0.3718, 0.9216]], "relaxed_in": "r²SCANh", "starting_structure": "a measured one from the Crystallography Open Database"}, "values": {"bulk_modulus_in_GPa": 192, "shear_modulus_in_GPa": 70, "Young's_modulus_in_GPa": 188}, "notes_on_the_results": {"notes": ["Elastic constants in GPa (atoms relaxed under strains of about 1%, x along a and y in the plane of a and b, averaged over magnetic domains): C₁₁ = 327, C₁₂ = 173, C₁₃ = 125, C₃₃ = 258, C₄₄ = 59.2, C₁₄ = 0.2, C₁₅ = 6.3.", "A polycrystal, by Hill's mean: bulk modulus 192 GPa, shear modulus 70.4 GPa, Young's modulus 188 GPa, Poisson's ratio 0.34."]}, "run_times": {"this_calculation": ["r²SCANh relaxation in a fixed cell for the elastic constants, 13 runs (20 atoms, 60 k-points, spin-polarised): from 36 min (4 steps) to 87 min (9 steps) on 16 vCPUs, summing to 14 h."]}}